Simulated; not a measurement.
{"formula": "Zn3MnSe4", "space_group": "I-42m", "property": "surface energy and band edges", "of": {"face": "(1 0 2)", "termination": "Zn3MnSe4, with Zn3MnSe4 at 2.02 Å beneath it as cut"}, "method": {"name": "r²SCAN on a slab, with HSE06 for the band edges that are marked so", "program": "dft", "known_error": "Magnets with a gap are untested, and on ten faces of other crystals ionisation energies were on average 0.8 eV too low in r²SCAN and 0.4 eV off in HSE06, and up to 1.7 and 1.1 too low."}, "notes": ["The slab was started in the crystal's magnetic order, and no other was tried at the face.", "The moments are sizes, for each element's outermost atoms, however deep those lie. Each is within a sphere whose radius is about 0.4 of its atom's shortest bond, so a change in that bond at the face changes the value by that alone.", "The cut breaks 6.5 Zn–Se (2.45 to 2.46 Å) and 2.2 Mn–Se (2.53 Å) bonds per nm², for the two new faces together.", "The slab's atoms weren't shaken in DFT, so any distortion that orders the orbitals at the face may have been missed. In our tests with a U on six faces whose ions have a choice of orbitals, shaking lowered two surface energies, by 12 and 23%.", "The slab is bare and stoichiometric. A learned potential (PET-OMat) chose its cut and starting positions, from which r²SCAN relaxed it, with its middle held. A reconstruction may have been missed.", "The remaining notes are on the crystal's structure and ground state.", "r²SCAN can choose the wrong magnetic order, or give one to a crystal that really has none."], "caution": "The crystal's structure or ground state is in some doubt; see the notes after the results.", "values": {"surface_energy_J_per_m2": 0.44, "ionisation_energy_eV": 5.8, "electron_affinity_eV": 3.94, "ionisation_energy_hse06_eV": 6.26, "electron_affinity_hse06_eV": 3.77, "gap_at_face_eV": 1.86, "tensile_surface_stress_averaged_over_directions_N_per_m": 0.2, "outer_atoms_move_out_from_slab_middle_A": {"Se": 0.15, "Zn": -0.51, "Mn": -0.45}, "moment_within_spheres_of_topmost_atoms_μB": {"Mn": 4.29}, "their_moment_within_spheres_in_the_crystal_μB": {"Mn": 4.29}}, "structure": {"cell": {"a": 5.72, "c": 11.429}, "sites": [["Zn", "2a", 0, 0, 0], ["Zn", "4d", 0, 0.5, 0.25], ["Mn", "2b", 0, 0, 0.5], ["Se", "8i", 0.2444, 0.2444, 0.1273]], "relaxed_in": "r²SCAN", "starting_structure": "a guess, made by putting other elements into another crystal's structure, and relaxing or resizing it with learned potentials", "slab": {"atoms": 144, "thickness_A": 18.2, "surface_cell": {"a": 11.44, "b": 17.15, "gamma": 70.5}}}, "ground_state": {"method": "r²SCAN", "program": "dft", "energy_above_hull_meV_per_atom": 12, "magnetic_order": "antiferromagnetic"}, "notes_on_the_results": {"notes": ["The remaining notes are on the crystal's structure and ground state.", "Without a U, the gap in r²SCAN of a compound with moments on an open d shell can be several times too narrow."]}, "run_times": {"this_property": ["The learned potential PET-OMat, first guess at the structure, which DFT may not use (16 atoms): 10 s on 4 vCPUs (AMD EPYC).", "The learned potential PET-OMat, screening and relaxations of candidate slabs, 3 runs (at most 96 atoms): from 43 s (1 face) to 5.1 min (13 faces) on 16 vCPUs, summing to 6.6 min.", "r²SCAN relaxation in a fixed cell, 6 runs (spin-polarised, cell with vacuum): from 47 s (48 atoms, 6 k-points, 4 steps) to 3.6 min (80 atoms, 6 k-points, 4 steps) on 16 vCPUs (Intel Xeon), summing to 12 min.", "r²SCAN single point, 11 runs (spin-polarised): from 24 s (16 atoms, 48 k-points) to 8.8 min (144 atoms, 4 k-points, cell with vacuum) on 16 vCPUs, summing to 23 min.", "r²SCAN single point, 2 runs (16 atoms, spin-polarised): 40 s (36 k-points) and 56 s (40 k-points) on 4 vCPUs (Intel Xeon).", "r²SCAN single point with band energies, 3 runs (spin-polarised, cell with vacuum): from 2.6 min (48 atoms, 8 k-points, bands at 18 k-points) to 29 min (144 atoms, 4 k-points, bands at 14 k-points) on 16 vCPUs (Intel Xeon), summing to 40 min.", "r²SCAN single point with band energies (16 atoms, 25 k-points, bands at 1 k-point, spin-polarised): 24 s on 4 vCPUs (Intel Xeon).", "HSE06 single point with band energies (16 atoms, 25 k-points, bands at 2 k-points, spin-polarised): 30 s on 16 vCPUs (AMD EPYC).", "HSE06 single point, 3 runs (spin-polarised, cell with vacuum): from 2.7 min (48 atoms, 2 k-points) to 16 min (96 atoms, 2 k-points) on 16 vCPUs (Intel Xeon), summing to 25 min.", "Together these used 29 vCPU-hours.", "These runs were for 3 cuts of its faces together."]}}